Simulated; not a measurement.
{"formula": "CaPdAl2", "space_group": "Cmcm", "property": "Bader charges", "method": {"name": "r²SCAN, with Bader's analysis of the density", "program": "our DFT code", "known_error": "In our tests on over 100 crystals, our DFT code's and VASP's mean charges of an element differed by 0.01 e in the median, and by about 0.3 e at most, in perchlorates, where our DFT code's match a calculation with all the electrons."}, "notes": ["A Bader charge is not an oxidation state: in a salt it's usually smaller, and in an alloy it also counts how the atoms share the space.", "Our own script averages the atoms' charges, and gives any maximum of the density on a bond between two like atoms of a non-metal or metalloid to those atoms.", "Electrons between the atoms, as in an electride, count as an atom's unless the density has a maximum there."], "structure": {"cell": {"a": 4.226, "b": 10.393, "c": 7.274}, "sites": [["Ca", "4c", 0, 0.0565, 0.25], ["Pd", "4c", 0, 0.7813, 0.25], ["Al", "8f", 0, 0.3367, 0.0576]], "relaxed_in": "r²SCAN", "starting_structure": "a calculated one from the Alexandria database"}, "values": {"mean_charges_e": {"Ca": 1.37, "Pd": -3.07, "Al": 0.85}, "mean_basin_volumes_Å3": {"Ca": 14.2, "Pd": 33.4, "Al": 16.1}}, "ground_state": {"method": "r²SCAN", "program": "our DFT code", "energy_above_hull_meV_per_atom": 0, "magnetic_order": "none"}, "run_times": {"this_property": ["Our DFT code, r²SCAN single point with Bader charges (8 atoms, 540 k-points): 32 s on 4 vCPUs (AMD EPYC)."]}}